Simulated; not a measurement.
{"formula": "Pb2(AsF6)(HF2)F2", "space_group": "P-1", "property": "Bader charges", "method": {"name": "r²SCAN+rVV10, with Bader's analysis of the density", "program": "our DFT code", "known_error": "In our tests on over 100 crystals, our DFT code's and VASP's mean charges of an element differed by 0.01 e in the median, and by about 0.3 e at most, in perchlorates, where our DFT code's match a calculation with all the electrons."}, "notes": ["Sites are numbered by element in the order of the structure's list, and are given only where an element's atoms differ by 0.05 e or more.", "A Bader charge is not an oxidation state: in a salt it's usually smaller, and in an alloy it also counts how the atoms share the space.", "Our own script averages the atoms' charges, and gives any maximum of the density on a bond between two like atoms of a non-metal or metalloid to those atoms.", "The values leave out spin–orbit coupling.", "The remaining notes are on the crystal's structure and ground state.", "Without spin–orbit coupling, the gap in r²SCAN+rVV10 of a halide of Tl or Pb is typically about 10% too narrow."], "structure": {"cell": {"a": 4.566, "b": 4.736, "c": 8.879, "alpha": 86.21, "beta": 76.53, "gamma": 81.61}, "sites": [["Pb", "2i", 0.3288, 0.5296, 0.3137], ["As", "1a", 0, 0, 0], ["H", "1f", 0.5, 0, 0.5], ["F", "2i", 0.0743, 0.1092, 0.1692], ["F", "2i", 0.161, 0.2824, 0.8932], ["F", "2i", 0.2133, 0.52, 0.5823], ["F", "2i", 0.3487, 0.7849, 0.9617], ["F", "2i", 0.3969, 0.0264, 0.3942]], "relaxed_in": "r²SCAN+rVV10", "starting_structure": "a calculated one from the Open Quantum Materials Database"}, "values": {"mean_charges_e": {"Pb": 1.65, "As": 3.27, "H": 0.74, "F": -0.73}, "charges_of_unlike_sites_e": {"F1": -0.7, "F2": -0.71, "F3": -0.77, "F4": -0.7, "F5": -0.77}, "mean_basin_volumes_Å3": {"Pb": 21.0, "As": 5.0, "H": 0.8, "F": 13.7}}, "ground_state": {"method": "r²SCAN+rVV10", "program": "our DFT code", "energy_above_hull_meV_per_atom": 0, "magnetic_order": "none"}, "run_times": {"this_property": ["Our DFT code, r²SCAN+rVV10 single point with Bader charges (14 atoms, 240 k-points): 22 s on 16 vCPUs (Intel Xeon)."]}}